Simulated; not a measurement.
{"formula": "Ba2Pt3CuSb4", "space_group": "P-4m2", "property": "optical response and colour of a metal", "method": {"name": "r²SCAN", "program": "dft", "known_error": "In our tests on 21 metals, its reflectance near 633 nm missed the measured one by 4 percentage points in the median, but by 19 to 28 in copper, TiN and AuAl₂, and in an earlier test by 38 in VN."}, "notes": ["The spectrum is that of independent particles, without local fields or spin–orbit coupling. The free electrons' damping isn't calculated, but taken as 0.1 eV. The transitions between bands are smeared by 0.1 eV, and their lifetimes, which would smooth peaks and dips, are left out.", "A reflectance is a flat surface's at normal incidence, and the colour is that of its mirror reflection in daylight. They and ε are means over polarisations. The film is free-standing and has that mean ε, and the sunlight is AM1.5G. The sphere is far smaller than the wavelength, and a value for a range is a mean over photon energy.", "The lowest plasmon is taken as the first energy at which ε₁ rises through zero with an ε₂ under 2, or under 5 if that zero is sharp. The strongest peak of energy loss can lie far higher. Over 8 eV ε₁ often grazes zero, so the plasmon can be many eV wide, and another zero could have counted. Its energy hasn't been tested against measurement."], "structure": {"cell": {"a": 4.764, "c": 10.669}, "sites": [["Ba", "2g", 0, 0.5, 0.2425], ["Pt", "1a", 0, 0, 0], ["Pt", "2g", 0, 0.5, 0.6197], ["Cu", "1b", 0.5, 0.5, 0], ["Sb", "1c", 0.5, 0.5, 0.5], ["Sb", "1d", 0, 0, 0.5], ["Sb", "2g", 0, 0.5, 0.8757]], "relaxed_in": "r²SCAN", "starting_structure": "a calculated one from the Alexandria database"}, "values": {"unscreened_plasma_energy_of_free_electrons_eV": 3.92, "least_unscreened_plasma_energy_over_polarisations_eV": 2.51, "polarisation_of_plasmon_and_onset": "across c", "lowest_plasmon_eV": 12.42, "interband_onset_eV": null, "reflectance_percent": {"450 nm": 40, "550 nm": 41, "633 nm": 42, "650 nm": 44}, "permittivity_at_633_nm": {"ε1": 0.05, "ε2": 9.7}, "interband_ε2": {"0.5 eV": 45, "0.75 eV": 31, "1 eV": 21, "1.25 eV": 21, "1.5 eV": 15, "2 eV": 9.8, "3 eV": 9.8, "5 eV": 7.7}, "colour_CIELAB": {"L*": 70, "a*": 2, "b*": 1, "C*": 3}, "sunlight_absorbed_by_an_opaque_piece_percent": 46, "daylight_through_a_10_nm_film_percent": 40, "width_of_hyperbolic_range_eV": 0.0, "absorption_of_a_small_sphere_in_water_um2_per_um3": {"400 to 700 nm": 21, "700 to 1350 nm": 8.4}, "mean_interband_ε2_from_800_to_2500_nm": 25}, "ground_state": {"method": "r²SCAN", "program": "dft", "energy_above_hull_meV_per_atom": 8, "magnetic_order": "none"}, "notes_on_the_results": {"notes": ["The free electrons' plasma energy is 3.92 eV (4.5 across c and 2.5 along c). The plasmon is given for light polarised across c, where the crystal conducts best. That polarisation's ε₁ first rises through zero at 1.93 eV, but with an ε₂ of 10 that is too damped to count as a plasmon. The lowest zero that is sharp, or has little loss, is the plasmon at 12.42 eV.", "For light polarised across c, the ε₂ of the transitions between bands is already over 1 at 0.3 eV, the lowest energy that is looked at, so no onset is given. A clear window, in which it stays under 1 just above the plasmon, is looked for only where the plasmon lies under 5 eV.", "At 633 nm, by axis, ε is 0.55 + 11i across c and −0.97 + 7.7i along c.", "The absorption of a small sphere of it in water has no strong, clear peak between 0.5 and 5 eV, but rises to 49 μm² per μm³ by 5 eV. The sphere's plasmon needs ε₁ near −3.5 and a small ε₂.", "From 6.27 eV to 6.83 eV, ε₁ is negative for one polarisation and positive for another, and that is the widest of several such stretches. But to count as hyperbolic it has to be larger in size than ε₂ in both, and no such range is 0.05 eV wide. Within that stretch it comes nearest at 6.56 eV, where ε is −1.5 + 6.4i across c and 1.1 + 5.7i along c."]}, "run_times": {"this_property": ["r²SCAN single point with independent-particle optics (10 atoms, 256 k-points, 128-point k-mesh for the optics, 171 bands, k·p interpolation between the k-points): 2.7 min on 4 vCPUs (AMD EPYC)."]}}